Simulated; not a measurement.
{"formula": "KCu2H3S2O10", "space_group": "C2/m", "property": "band gap and magnetic moments under pressure", "method": {"name": "r²SCAN, from cells of slightly less and more volume with the shape and atoms relaxed, at 0 K", "program": "dft", "known_error": "In our tests of r²SCAN on nine mostly stiff crystals without moments, the gap's dE/d ln V was on average 1.0 eV from the measured one and its dE/dP 7 meV per GPa, though a soft crystal's error per GPa can be many times that, and those tests say nothing of a magnet's slopes."}, "notes": ["The remaining notes are on the crystal's structure and ground state.", "r²SCAN can choose the wrong magnetic order, or give one to a crystal that really has none."], "caution": "Some of these results are doubtful; see the notes after them.", "values": {"gap_slope_with_pressure_meV_per_GPa": -13.6, "gap_slope_with_log_volume_eV": 0.71, "least_direct_gap_slope_with_log_volume_eV": 0.74, "log_moment_slope_with_log_volume": 0.03, "hydrostatic_bulk_modulus_GPa": 52.0}, "structure": {"cell": {"a": 8.958, "b": 6.248, "c": 7.71, "beta": 118.23}, "sites": [["K", "2a", 0, 0, 0], ["Cu", "4f", 0.25, 0.25, 0.5], ["H", "2c", 0, 0, 0.5], ["H", "4i", 0.202, 0, 0.7152], ["S", "4i", 0.4211, 0, 0.2115], ["O", "4i", 0.1531, 0, 0.5718], ["O", "4i", 0.3138, 0, 0.9993], ["O", "4i", 0.318, 0, 0.315], ["O", "8j", 0.031, 0.3041, 0.2699]], "relaxed_in": "r²SCAN", "starting_structure": "a calculated one from the Materials Cloud three-dimensional crystals database, as copied in the data set Massive Atomic Diversity"}, "ground_state": {"method": "r²SCAN", "program": "dft", "energy_above_hull_meV_per_atom": 0, "band_gap_eV": 1.51, "magnetic_order": "antiferromagnetic"}, "notes_on_the_results": {"notes": ["With 2% less and more volume (steps of 0.02 in ln V), and the shape and atoms relaxed, in the same magnetic order, the pressure changes by +1.15 and −0.94 GPa, which is a bulk modulus of 52.0 GPa. Each 1% of volume changes a by 0.20%, b by 0.31% and c by 0.52%, and the angles too.", "The r²SCAN gap changes by −16 meV when squeezed and by +12 meV when stretched, so dE/d ln V is 0.71 eV and dE/dP is −13.6 meV per GPa.", "The least direct gap changes by −15 meV when squeezed and by +14 meV when stretched, so its dE/d ln V is 0.74 eV and its dE/dP is −14.1 meV per GPa.", "The integral of the spin density's size, which is 0.11 μB per atom, changes by −0.07% when squeezed and by +0.03% when stretched, so d ln m/d ln V is 0.03.", "A slope of under 1 eV in the volume is within the method's error, so even its sign is unsure.", "The remaining notes are on the crystal's structure and ground state.", "In rougher runs, whose k-points may differ, another magnetic order has nearly the lowest one's energy, and a gap in r²SCAN that is about 0.3 eV narrower.", "Without a U, the gap in r²SCAN of a compound with moments on an open d shell can be several times too narrow."]}, "run_times": {"this_property": ["r²SCAN relaxation in a fixed cell, 9 runs (18 atoms, 245 k-points, spin-polarised): from 39 s (2 steps) to 87 s (6 steps) on 16 vCPUs (AMD EPYC), summing to 9.2 min.", "r²SCAN single point with band energies, 3 runs (18 atoms, 245 k-points, spin-polarised): from 29 s to 46 s (both of those: bands at 103 k-points) on 16 vCPUs (AMD EPYC), summing to 1.8 min.", "Together these used 2.9 vCPU-hours."]}}